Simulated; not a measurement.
{"formula": "BiMgRh2O6", "space_group": "R3", "property": "plasma frequency and Fermi velocity", "method": {"name": "r²SCAN", "program": "The DFT code and BoltzTraP2 26.3.1", "known_error": "In our tests on 28 metals, its plasma frequencies missed the measured ones by 13% in the median and were mostly too high, most of all in the magnets Fe and FeSn, at 1.7 and 2.6 times the measured."}, "notes": ["BoltzTraP2 interpolated the bands from 294 irreducible k-points. The sums over the Fermi surface are at 300 K, without spin–orbit coupling. The plasma frequency is Drude's, unscreened. All electrons are taken to have one mean free path λ, which isn't calculated. Correlations that make electrons heavier are left out.", "These are the figures of the magnetic order that is given, and can change much with that order.", "The remaining notes are on the crystal's structure and ground state.", "Without a U, r²SCAN can turn an insulating oxide or halide with moments into a metal.", "r²SCAN can give a metal moments that are too large, or that the real one lacks, and can choose the wrong order."], "caution": "The crystal's structure or ground state is in some doubt; see the notes after the results.", "structure": {"cell": {"a": 5.4, "c": 13.568}, "sites": [["Bi", "3a", 0, 0, 0], ["Mg", "3a", 0, 0, 0.4866], ["Rh", "3a", 0, 0, 0.2756], ["Rh", "3a", 0, 0, 0.7792], ["O", "9b", 0.0218, 0.7125, 0.8727], ["O", "9b", 0.0289, 0.4127, 0.042]], "relaxed_in": "r²SCAN", "starting_structure": "a calculated one from the Alexandria database"}, "values": {"plasma_frequency_eV": 1.27, "rms_fermi_velocity_1e5_m_per_s": 1.21, "resistivity_times_mean_free_path_1e-16_ohm_m2": 40.8, "lowest_plasma_frequency_eV": 1.19, "highest_plasma_frequency_eV": 1.31, "resistivity_times_mean_free_path_along_best_axis_1e-16_ohm_m2": 38.8, "resistivity_times_mean_free_path_along_worst_axis_1e-16_ohm_m2": 45.5, "spin_polarisation_of_current_percent": -12}, "ground_state": {"method": "r²SCAN", "program": "dft", "energy_above_hull_meV_per_atom": 91, "magnetic_order": "ferromagnetic", "kind_of_order_is_decided_in_this_method": false}, "notes_on_the_results": {"notes": ["The plasma frequency is 1.31 eV in the ab plane and 1.19 along c, with a root mean square of 1.27.", "The resistivity times λ is 38.8 × 10⁻¹⁶ Ω m² in the ab plane and 45.5 along c, with a harmonic mean of 40.8.", "The mean plasma frequency is 0.84 eV for the majority spin and 0.95 eV for the minority spin, which add in squares. In these sums the two spins have 0.33 and 0.15 states per eV and atom, with root-mean-square velocities of 0.97 and 1.61 × 10⁵ m/s. With one relaxation time, the current's spin polarisation is 12%, in favour of the minority spin.", "The remaining notes are on the crystal's structure and ground state.", "The magnetic order is undecided, since the lowest states are too close to rank with confidence."]}, "run_times": {"this_property": ["r²SCAN single point with band energies, 3 runs (10 atoms, 9×9×9 k-mesh, spin-polarised): from 26 s (bands at 125 k-points) to 58 s (bands at 320 k-points) on 16 vCPUs, summing to 1.9 min.", "BoltzTraP2, band interpolation and Boltzmann transport, 2 runs (10 atoms, 3 bands): 2 s (125 irreducible k-points) and 2 s (294 irreducible k-points) on 4 vCPUs (Intel Xeon).", "Together these used 31 vCPU-minutes."]}}